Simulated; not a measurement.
{"material": "Os(0001) on B-ended ScB₂(0001) (aluminium diboride structure)", "family": "metal films on borides", "design": {"metal": "Os(0001)", "substrate": "ScB2(0001):B"}, "interface": "Os(0001) on B-ended ScB₂(0001) (aluminium diboride structure)", "metal_structure": "hcp", "model": "A clean film on a clean face, at 0 K. It is strained to a common cell with at least six of its atoms to a layer, and never to a smaller one or a multiple of that, even where the two lattices match, so it usually meets the face at many different sites. The work of adhesion is the work to part them, or twice the metal's surface energy if that is less. The contact angle follows from it by the Young–Dupré equation.", "method": "r²SCAN+rVV10 with PAW at 450 eV, in the DFT code. The learned potential PET-MAD searched for the face's reconstruction and the film's placing, and DFT relaxed the lowest that it found, with the ceramic's lower half held and the film's outer layers rigid. There is no dipole correction. Each material's crystal and surface energy, and an insulator's band edges, were calculated once beforehand, and aren't among this design's timed runs.", "check_against_measurements": {"summary": "The work of adhesion was compared with published wetting, mostly read at second hand (Samsonov 1973, Passerone 2006 and 2007, and others). Nearly all is of liquid drops, whose works were divided by 0.78, the median ratio of the liquids' measured tensions to the calculated surface energies. On 18 pairs, changes were 1.21 J/m² off, against 1.36 for predicting none. All 18 were calculated to wet fully, though 13 were measured at over 90°, perhaps on oxidised faces. Each value is then twice the metal's surface energy, whatever the substrate. With one disputed pair, Cu on TiB₂, the method is no better than predicting no change. The height is unchecked. Those pairs are all on TiB₂, ZrB₂ and HfB₂, so the other borides are unchecked, as are films of Sb, Bi and compounds.", "properties": {"work of adhesion": {"bar": "missed, with an error in a change of 1.21 J/m² where at most 0.45 was allowed, and 55% of signs right where 80% were needed", "least_change_taken_as_resolved": "1.3 J/m²"}}}, "warnings": ["This face's ending names its highest atoms, or an ionic crystal's highest cation, which needn't make up its whole outer plane."], "work_of_adhesion_J_per_m2": 5.72, "work_to_part_J_per_m2": 5.72, "work_to_part_before_sides_relax_J_per_m2": 6.4, "work_to_part_by_PET_MAD_J_per_m2": 5.09, "given_back_as_sides_relax_J_per_m2": {"film": 0.37, "ceramic": 0.31}, "contact_angle_degrees": 55, "metal_surface_energy_J_per_m2": 3.64, "ceramic_surface_energy_mean_of_both_faces_J_per_m2": 3.67, "first_layer_above_highest_ceramic_atom_angstrom": 1.81, "first_layer_to_nearest_ceramic_atom": {"Os–B": {"least_angstrom": 2.08, "mean_angstrom": 2.2, "film_atoms": 9, "film_atoms_near_the_least": 9, "near_means_within_angstrom": 0.35}, "Os–Sc": {"least_angstrom": 3.24, "mean_angstrom": 3.81, "film_atoms": 9, "film_atoms_near_the_least": 1, "near_means_within_angstrom": 0.35}}, "in_the_top_angstrom_of_a_cell_of_the_bare_face": "2 B", "area_angstrom2": 59.7, "film_principal_strains": [0.0141, 0.0141], "angle_as_laid_between_film_shortest_in_plane_bond_and_face_shortest_repeat_degrees": 19.1, "k_mesh": [4, 4, 1], "crystals": ["ScB₂ is indexed in P6/mmm, with a = 3.139 Å, c = 3.518 Å, as DFT relaxed it. It started from the Crystallography Open Database's entry 1510831, which PET-MAD relaxed first."], "structure_relaxed_by_PET_MAD": {"cell_angstrom": [[-7.849, 2.719, 0.0], [-6.279, -5.438, 0.0], [0.0, 0.0, 28.206]], "elements": ["B", "B", "B", "B", "B", "B", "B", "B", "B", "B", "B", "B", "B", "B", "Sc", "Sc", "Sc", "Sc", "Sc", "Sc", "Sc", "B", "B", "B", "B", "B", "B", "B", "B", "B", "B", "B", "B", "B", "B", "Sc", "Sc", "Sc", "Sc", "Sc", "Sc", "Sc", "B", "B", "B", "B", "B", "B", "B", "B", "B", "B", "B", "B", "B", "B", "Sc", "Sc", "Sc", "Sc", "Sc", "Sc", "Sc", "Os", "Os", "Os", "Os", "Os", "Os", "Os", "Os", "Os", "Os", "Os", "Os", "Os", "Os", "Os", "Os", "Os", "Os", "Os", "Os", "Os", "Os", "Os", "Os", "Os", "Os", "Os", "Os", "Os", "Os", "Os", "Os", "Os", "Os", "Os", "Os"], "positions_angstrom": [[-4.747, 0.913, 14.33], [-9.403, -1.851, 14.33], [-7.839, -4.594, 14.357], [-6.276, -1.812, 14.099], [-12.528, -1.777, 14.333], [-3.084, -1.778, 14.35], [-7.903, 0.937, 14.349], [-9.44, -3.657, 14.316], [-7.761, -0.895, 14.406], [-6.321, -3.556, 14.396], [-4.741, -0.981, 14.401], [-10.942, -0.907, 14.314], [-1.568, -0.906, 14.096], [-6.294, 1.848, 14.314], [-10.986, -2.716, 12.6], [-9.39, -0.019, 12.538], [-7.853, -2.743, 12.538], [-6.298, 0.019, 12.536], [-4.681, -2.708, 12.537], [-3.169, -0.01, 12.538], [-6.272, -5.402, 12.539], [-4.709, 0.908, 10.771], [-9.418, -1.818, 10.77], [-7.849, -4.536, 10.77], [-6.277, -1.814, 10.759], [-12.551, -1.814, 10.771], [-3.133, -1.815, 10.77], [-7.848, 0.908, 10.77], [-9.42, -3.627, 10.771], [-7.845, -0.911, 10.771], [-6.276, -3.623, 10.772], [-4.712, -0.908, 10.772], [-10.984, -0.91, 10.771], [-1.568, -0.907, 10.762], [-6.276, 1.814, 10.772], [-10.988, -2.719, 9.002], [-9.418, -0.0, 9.002], [-7.849, -2.719, 9.002], [-6.279, -0.0, 9.002], [-4.709, -2.719, 9.002], [-3.139, -0.0, 9.002], [0.0, 0.0, 9.002], [-4.709, 0.907, 7.219], [-9.418, -1.812, 7.219], [-7.848, -4.531, 7.219], [-6.278, -1.812, 7.219], [-12.557, -1.812, 7.219], [-3.139, -1.812, 7.219], [-7.848, 0.907, 7.219], [-9.419, -3.625, 7.218], [-7.849, -0.907, 7.218], [-6.279, -3.625, 7.218], [-4.71, -0.907, 7.218], [-10.989, -0.907, 7.218], [-1.57, -0.907, 7.218], [-6.28, 1.812, 7.218], [-10.988, -2.719, 5.5], [-9.418, -0.0, 5.5], [-7.849, -2.719, 5.5], [-6.279, -0.0, 5.5], [-4.709, -2.719, 5.5], [-3.139, -0.0, 5.5], [-7.849, 2.718, 5.5], [-14.132, 0.906, 16.214], [-12.031, 2.739, 16.299], [-16.219, -0.929, 16.296], [-11.505, 0.019, 16.291], [-9.424, 1.812, 16.228], [-13.6, -1.831, 16.295], [-16.774, 1.805, 16.298], [-14.68, 3.622, 16.29], [-18.841, -0.002, 15.82], [-14.638, -0.596, 18.4], [-12.582, 1.218, 18.4], [-10.452, 3.029, 18.392], [-12.023, -1.541, 18.383], [-9.966, 0.312, 18.392], [-7.855, 2.094, 18.39], [-17.309, 0.3, 18.387], [-15.181, 2.092, 18.399], [-13.072, 3.959, 18.385], [-14.134, 0.904, 20.55], [-12.041, 2.717, 20.55], [-16.227, -0.908, 20.55], [-11.518, -0.002, 20.55], [-9.425, 1.81, 20.55], [-13.611, -1.815, 20.55], [-16.75, 1.81, 20.55], [-14.657, 3.623, 20.55], [-18.843, -0.002, 20.55], [-14.657, -0.606, 22.706], [-12.564, 1.206, 22.706], [-10.471, 3.019, 22.706], [-12.041, -1.513, 22.706], [-9.948, 0.3, 22.706], [-7.855, 2.112, 22.706], [-17.273, 0.3, 22.706], [-15.18, 2.112, 22.706], [-13.087, 3.925, 22.706]]}, "structure_relaxed_by_DFT": {"cell_angstrom": [[-7.849, 2.719, 0.0], [-6.279, -5.438, 0.0], [0.0, 0.0, 28.206]], "elements": ["B", "B", "B", "B", "B", "B", "B", "B", "B", "B", "B", "B", "B", "B", "Sc", "Sc", "Sc", "Sc", "Sc", "Sc", "Sc", "B", "B", "B", "B", "B", "B", "B", "B", "B", "B", "B", "B", "B", "B", "Sc", "Sc", "Sc", "Sc", "Sc", "Sc", "Sc", "B", "B", "B", "B", "B", "B", "B", "B", "B", "B", "B", "B", "B", "B", "Sc", "Sc", "Sc", "Sc", "Sc", "Sc", "Sc", "Os", "Os", "Os", "Os", "Os", "Os", "Os", "Os", "Os", "Os", "Os", "Os", "Os", "Os", "Os", "Os", "Os", "Os", "Os", "Os", "Os", "Os", "Os", "Os", "Os", "Os", "Os", "Os", "Os", "Os", "Os", "Os", "Os", "Os", "Os", "Os"], "positions_angstrom": [[-4.77, 0.921, 14.264], [-9.401, -1.873, 14.265], [-7.847, -4.586, 14.268], [-6.28, -1.813, 14.036], [-12.516, -1.767, 14.264], [-3.094, -1.785, 14.266], [-7.897, 0.931, 14.265], [-9.452, -3.674, 14.24], [-7.77, -0.89, 14.327], [-6.332, -3.565, 14.325], [-4.736, -0.984, 14.327], [-10.93, -0.911, 14.241], [-1.571, -0.906, 14.035], [-6.305, 1.865, 14.241], [-10.988, -2.719, 12.565], [-9.4, -0.016, 12.521], [-7.854, -2.74, 12.514], [-6.295, 0.014, 12.513], [-4.689, -2.713, 12.513], [-3.163, -0.008, 12.52], [-6.275, -5.413, 12.521], [-4.708, 0.91, 10.757], [-9.422, -1.814, 10.757], [-7.85, -4.532, 10.756], [-6.279, -1.813, 10.761], [-12.554, -1.816, 10.757], [-3.139, -1.814, 10.757], [-7.848, 0.907, 10.757], [-9.421, -3.622, 10.757], [-7.85, -0.908, 10.757], [-6.276, -3.625, 10.757], [-4.71, -0.904, 10.757], [-10.99, -0.91, 10.757], [-1.57, -0.906, 10.76], [-6.275, 1.814, 10.757], [-10.988, -2.719, 9.002], [-9.418, 0.0, 9.002], [-7.849, -2.719, 9.002], [-6.279, 0.0, 9.002], [-4.709, -2.719, 9.002], [-3.139, 0.0, 9.002], [0.0, 0.0, 9.002], [-4.709, 0.907, 7.219], [-9.418, -1.812, 7.219], [-7.848, -4.531, 7.219], [-6.278, -1.812, 7.219], [-12.557, -1.812, 7.219], [-3.139, -1.812, 7.219], [-7.848, 0.907, 7.219], [-9.419, -3.625, 7.218], [-7.849, -0.907, 7.218], [-6.279, -3.625, 7.218], [-4.71, -0.907, 7.218], [-10.989, -0.907, 7.218], [-1.57, -0.907, 7.218], [-6.28, 1.812, 7.218], [-10.988, -2.719, 5.5], [-9.418, -0.0, 5.5], [-7.849, -2.719, 5.5], [-6.279, -0.0, 5.5], [-4.709, -2.719, 5.5], [-3.139, -0.0, 5.5], [-7.849, 2.718, 5.5], [-14.132, 0.908, 16.116], [-12.016, 2.735, 16.207], [-16.199, -0.912, 16.195], [-11.524, 0.029, 16.194], [-9.422, 1.812, 16.145], [-13.606, -1.843, 16.205], [-16.776, 1.823, 16.207], [-14.678, 3.606, 16.195], [-18.841, -0.001, 15.803], [-14.64, -0.597, 18.304], [-12.576, 1.216, 18.304], [-10.443, 3.045, 18.301], [-12.031, -1.529, 18.29], [-9.98, 0.312, 18.3], [-7.843, 2.081, 18.302], [-17.29, 0.304, 18.292], [-15.179, 2.098, 18.305], [-13.074, 3.942, 18.291], [-14.132, 0.906, 20.413], [-12.039, 2.718, 20.413], [-16.225, -0.907, 20.413], [-11.516, -0.0, 20.413], [-9.423, 1.812, 20.413], [-13.609, -1.813, 20.413], [-16.748, 1.812, 20.413], [-14.655, 3.625, 20.413], [-18.841, -0.0, 20.413], [-14.655, -0.605, 22.568], [-12.562, 1.208, 22.568], [-10.469, 3.02, 22.568], [-12.039, -1.511, 22.568], [-9.946, 0.302, 22.568], [-7.853, 2.114, 22.568], [-17.271, 0.302, 22.568], [-15.178, 2.114, 22.568], [-13.086, 3.927, 22.568]]}, "run_times": ["search of a film's placings with PET-MAD (99 atoms): 45 s on 16 vCPUs (Intel Xeon).", "r²SCAN+rVV10 relaxation of a slab, 5 runs (36 to 99 atoms): 25 to 299 s each on 16 vCPUs (AMD EPYC)."]}